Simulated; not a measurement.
{"material": "amorphous SiO₂/largely crystalline HfO₂ with an oxide layer of C, at 3.6×10¹⁴ cations/cm²", "family": "thinner and thicker dipole layers between amorphous silica and largely crystalline hafnia", "design": {"dopant": "C", "codopant": null, "share": 50, "cations": 4}, "added_cations_1e14_per_cm2": {"C": 3.63}, "method": "Learned potentials made this structure. NEP89 quenched the two films, and PET-MAD relaxed them, and then, with every mass set to 25 u, melted the middle of the stack at 5000 K, held it at 3200 K for 4.5 ps, cooled it to 1400 K in 9 ps and then to 100 K, and relaxed it. r²SCAN at 500 eV (PAW, Γ point, dipole correction) then relaxed it for up to 12 steps, towards 0.12 eV/Å. Atoms tagged 0 stayed where the potentials put them, and those tagged 2 moved as one body. The undoped stacks' and crystalline oxides' values were calculated beforehand in the DFT code, with the same PAW files. A threshold shift is the vacuum step of a blank, which is the same stack with a layer of HfO₂, less this stack's. In trials with C alone, at eight cations a cell, no chain of bonds joined the silica to the hafnia in 12 of 16 cells. The shift of such a cell is that of two separate faces with the oxide between them, and not of a bonded gate stack. About half of the carbon was free CO₂. The blank's layer has as many cations as this one. What HSE06 adds to the blank is taken from a blank with eight. No cell was tested for whether bonds still join the silica to the hafnia.", "check_against_measurements": "At this dose the method failed its check. With La, Al and Y, mean shifts from the blank were 0.165 V off, where predicting no shift gives 0.166, though the three came out in the measured order. From the stack with no layer, which wasn't the check's zero, they were 0.05 V off. The measured values were interpolated or scaled from other doses, and the other elements and quantities are unchecked at this one. No measured shift was compared for C.", "limits": "There is no silicon channel, gate metal or fixed charge, and the layer was put at the interface by hand. The potentials have no explicit long-range electrostatics. PET-MAD's energies favour large dipoles more than r²SCAN's do, so it probably exaggerates differences between layers. The slab's free faces can set its gap. The melt's height is fixed by an assumed volume for each oxide, which the added thickness mostly repeats.", "note": "This is one small glass. Its step scatters from glass to glass by 0.6 to 1.2 V, depending on the layer, so only the mean of many is a prediction. A state's shares are as the DFT code divides it among the atoms, and another division would give other shares.", "zero_of_the_shifts": "The blank only adds HfO₂ to HfO₂, which should shift nothing, yet its vacuum step lies 0.21 ± 0.05 V from that of the stack with no layer, for an unknown cause. So the zero of these shifts is unsure by about that much, and those from the blank were mostly more negative than the measured ones.", "r2SCAN": {"vacuum_step_hafnia_less_silica_eV": -0.696, "slab_gap_eV": 4.306, "highest_filled_state_shares": {"O": 0.94, "Si": 0.0, "Hf": 0.06, "C": 0.0}, "lowest_empty_state_shares": {"O": 0.4, "Si": 0.0, "Hf": 0.35, "C": 0.25}, "threshold_shift_V": -1.189, "largest_force_left_eV_per_angstrom": 0.076, "dopants": {"C": {"effective_coordination_number": 2.47, "oxygen_bond_angstrom": 1.219, "share_of_its_oxygens_on_Si": 0.1, "share_of_its_oxygens_on_Hf": 0.6}}, "Si_O_Si_bridges": 46, "oxygens_on_one_Si": 4, "O_O_bonds": 0}, "structure_from_the_learned_potentials": {"cell_angstrom": [10.5, 10.5, 29.0], "elements": "O O Si O Si Si Si O O O O Si O O O O O O O Si O Si O Si O Si Si O O Si O Si O O O O O Si O O Si O Si Si O O Si O O O O Si Si O O O Si O Si O O O O O O O O Si O Si Si O Hf O O Hf O Hf O O Hf O Hf O O O O O Hf Hf O O Hf O O O O Hf O O Hf O O O O O O O Hf Hf O O O O Hf O Hf O Hf Hf O O Hf Hf Hf O O Hf O O Hf O Hf O O O O Hf O Hf O O O O O O C O C C O O O O O C", "tags": "011100011011011010010101011011011011110001000101111110110001100010011101221111111222212112211211212112111122122121222221122211212222211122112121111111111111", "positions_angstrom": [[1.367, 3.552, 9.165], [1.499, 5.164, 11.331], [6.807, 4.989, 9.688], [4.618, 4.705, 12.679], [2.68, 0.043, 7.37], [1.785, 3.06, 7.669], [7.221, 2.867, 6.054], [4.516, 9.876, 13.02], [8.855, 9.094, 11.074], [1.906, 1.447, 7.602], [6.319, 9.074, 11.372], [4.916, 8.673, 12.024], [5.672, 4.278, 8.757], [0.123, 9.125, 14.287], [5.13, 7.266, 12.826], [3.459, 10.0, 8.716], [2.582, 3.331, 13.585], [0.466, 3.497, 6.744], [2.461, 7.602, 8.696], [1.129, 2.621, 13.4], [6.526, 1.433, 5.653], [1.077, 7.856, 14.607], [8.234, 2.994, 7.406], [7.517, 9.884, 10.69], [9.153, 5.465, 6.676], [5.679, 5.843, 12.266], [7.926, 1.33, 12.81], [6.089, 9.77, 6.887], [7.61, 0.897, 11.271], [5.122, 0.722, 13.736], [8.081, 5.749, 8.994], [10.426, 8.862, 10.896], [0.759, 2.739, 11.779], [5.876, 3.805, 6.267], [1.317, 1.029, 13.716], [0.131, 7.295, 11.164], [5.925, 5.98, 10.66], [1.675, 3.646, 10.758], [10.291, 7.312, 7.989], [7.688, 7.738, 7.464], [4.943, 3.433, 7.577], [9.277, 0.603, 13.298], [8.811, 6.591, 7.797], [9.366, 3.856, 6.524], [3.839, 0.305, 6.222], [3.802, 8.442, 10.866], [5.399, 0.698, 6.619], [3.227, 3.214, 11.025], [9.559, 5.112, 12.285], [7.093, 5.4, 12.936], [2.568, 8.387, 14.852], [0.382, 6.032, 12.116], [8.127, 4.356, 12.225], [5.242, 8.067, 8.677], [7.576, 4.002, 10.735], [0.061, 3.265, 14.396], [3.756, 8.474, 9.248], [8.5, 3.417, 5.134], [6.584, 8.789, 8.054], [4.747, 2.04, 12.869], [0.889, 6.633, 13.562], [1.533, 9.385, 7.073], [3.312, 3.668, 7.367], [7.314, 9.8, 9.103], [6.75, 0.728, 13.754], [0.505, 9.265, 9.466], [5.182, 1.82, 7.809], [0.229, 10.416, 13.316], [8.104, 2.927, 12.99], [3.824, 3.318, 12.542], [1.046, 8.33, 8.252], [0.718, 9.826, 11.905], [8.418, 9.672, 22.331], [4.92, 0.608, 23.859], [6.635, 6.292, 18.477], [1.138, 0.087, 18.264], [1.598, 1.645, 19.425], [4.89, 5.187, 18.391], [4.987, 9.084, 20.23], [6.976, 9.173, 18.097], [10.183, 2.753, 19.694], [10.165, 5.54, 22.05], [1.413, 4.421, 22.335], [3.168, 0.284, 22.047], [3.166, 5.532, 22.041], [2.972, 9.401, 17.944], [10.168, 0.29, 22.039], [6.861, 1.47, 17.777], [9.61, 3.876, 16.051], [6.667, 7.008, 23.432], [1.415, 0.606, 23.86], [0.514, 7.514, 16.146], [3.196, 9.906, 16.004], [1.413, 3.049, 23.81], [1.328, 3.994, 20.245], [1.679, 0.472, 16.378], [4.912, 3.05, 23.814], [8.453, 5.412, 18.484], [3.165, 3.006, 21.853], [5.163, 8.231, 15.815], [6.53, 2.57, 19.863], [8.414, 5.86, 23.866], [9.811, 3.816, 18.032], [8.457, 5.344, 16.377], [1.58, 7.02, 19.808], [9.99, 1.287, 18.151], [10.166, 8.263, 21.853], [6.666, 8.261, 21.849], [6.731, 8.071, 19.658], [10.167, 7.01, 23.438], [4.917, 5.859, 23.855], [4.142, 6.874, 18.798], [10.168, 3.014, 21.852], [5.07, 4.3, 20.166], [3.167, 7.005, 23.428], [3.167, 8.258, 21.844], [10.168, 1.757, 23.433], [6.668, 0.289, 22.042], [6.668, 1.755, 23.437], [3.094, 2.922, 19.726], [8.278, 1.548, 19.952], [8.418, 0.607, 23.859], [1.416, 9.672, 22.331], [3.167, 1.755, 23.438], [10.382, 7.924, 19.786], [4.784, 1.742, 19.797], [8.416, 8.302, 23.805], [3.128, 8.299, 19.714], [4.916, 8.3, 23.803], [8.419, 3.048, 23.807], [4.916, 4.417, 22.334], [6.668, 5.536, 22.043], [8.417, 4.424, 22.337], [4.531, 0.658, 15.228], [8.348, 9.396, 20.247], [8.383, 4.135, 20.134], [1.419, 8.3, 23.804], [4.918, 9.671, 22.331], [1.393, 9.548, 20.161], [8.414, 0.0, 18.557], [1.419, 5.859, 23.861], [10.095, 9.249, 18.265], [6.662, 3.01, 21.856], [8.627, 6.907, 19.826], [4.946, 5.938, 16.003], [10.272, 6.505, 17.934], [7.153, 2.572, 17.213], [6.73, 3.647, 17.903], [8.166, 9.366, 15.519], [0.331, 6.394, 16.789], [8.542, 10.285, 16.13], [7.833, 2.666, 16.168], [7.799, 8.466, 14.905], [3.45, 3.899, 18.054], [0.686, 5.317, 16.255], [5.065, 7.085, 15.884]]}, "structure_after_r2SCAN": {"cell_angstrom": [10.5, 10.5, 29.0], "elements": "O O Si O Si Si Si O O O O Si O O O O O O O Si O Si O Si O Si Si O O Si O Si O O O O O Si O O Si O Si Si O O Si O O O O Si Si O O O Si O Si O O O O O O O O Si O Si Si O Hf O O Hf O Hf O O Hf O Hf O O O O O Hf Hf O O Hf O O O O Hf O O Hf O O O O O O O Hf Hf O O O O Hf O Hf O Hf Hf O O Hf Hf Hf O O Hf O O Hf O Hf O O O O Hf O Hf O O O O O O C O C C O O O O O C", "tags": "011100011011011010010101011011011011110001000101111110110001100010011101221111111222212112211211212112111122122121222221122211212222211122112121111111111111", "positions_angstrom": [[1.367, 3.552, 9.165], [1.522, 5.094, 11.341], [6.819, 4.967, 9.691], [4.633, 4.618, 12.668], [2.68, 0.043, 7.37], [1.785, 3.06, 7.669], [7.221, 2.867, 6.054], [4.535, 9.8, 13.021], [8.858, 8.997, 11.036], [1.906, 1.447, 7.602], [6.335, 8.997, 11.364], [4.933, 8.603, 12.024], [5.672, 4.278, 8.757], [0.189, 9.032, 14.336], [5.136, 7.193, 12.818], [3.459, 10.0, 8.716], [2.56, 3.28, 13.571], [0.466, 3.497, 6.744], [2.461, 7.602, 8.696], [1.129, 2.532, 13.374], [6.526, 1.433, 5.653], [1.115, 7.732, 14.623], [8.234, 2.994, 7.406], [7.53, 9.817, 10.693], [9.153, 5.465, 6.676], [5.686, 5.768, 12.272], [7.949, 1.24, 12.834], [6.089, 9.77, 6.887], [7.642, 0.816, 11.29], [5.134, 0.624, 13.782], [8.081, 5.749, 8.994], [10.435, 8.794, 10.889], [0.773, 2.652, 11.749], [5.876, 3.805, 6.267], [1.336, 0.948, 13.709], [0.157, 7.22, 11.112], [5.937, 5.938, 10.67], [1.697, 3.583, 10.761], [10.291, 7.312, 7.989], [7.688, 7.738, 7.464], [4.943, 3.433, 7.577], [9.288, 0.493, 13.333], [8.811, 6.591, 7.797], [9.366, 3.856, 6.524], [3.839, 0.305, 6.222], [3.81, 8.417, 10.862], [5.399, 0.698, 6.619], [3.244, 3.128, 11.03], [9.565, 5.044, 12.243], [7.101, 5.314, 12.93], [2.631, 8.191, 14.853], [0.389, 5.967, 12.091], [8.139, 4.28, 12.212], [5.242, 8.067, 8.677], [7.586, 3.956, 10.711], [0.026, 3.14, 14.34], [3.756, 8.474, 9.248], [8.5, 3.417, 5.134], [6.584, 8.789, 8.054], [4.721, 1.955, 12.947], [0.874, 6.559, 13.535], [1.533, 9.385, 7.073], [3.312, 3.668, 7.367], [7.314, 9.8, 9.103], [6.761, 0.651, 13.765], [0.505, 9.265, 9.466], [5.182, 1.82, 7.809], [0.251, 10.317, 13.356], [8.115, 2.844, 12.965], [3.826, 3.234, 12.561], [1.046, 8.33, 8.252], [0.712, 9.719, 11.936], [8.492, 9.276, 22.337], [4.994, 0.211, 23.864], [6.608, 5.934, 18.603], [1.224, -0.265, 18.276], [1.691, 1.255, 19.467], [4.888, 4.801, 18.347], [5.038, 8.564, 20.195], [7.087, 8.819, 18.094], [10.286, 2.421, 19.686], [10.239, 5.144, 22.055], [1.487, 4.024, 22.341], [3.242, -0.112, 22.052], [3.24, 5.135, 22.046], [3.054, 9.064, 17.965], [10.242, -0.107, 22.044], [6.948, 1.14, 17.776], [9.642, 3.649, 16.067], [6.742, 6.611, 23.437], [1.49, 0.21, 23.865], [0.556, 7.336, 16.146], [3.326, 9.631, 16.056], [1.487, 2.652, 23.815], [1.422, 3.609, 20.233], [1.78, 0.15, 16.388], [4.986, 2.653, 23.819], [8.465, 5.075, 18.523], [3.239, 2.609, 21.859], [5.211, 7.911, 15.927], [6.615, 2.211, 19.87], [8.489, 5.463, 23.871], [9.877, 3.527, 18.037], [8.436, 5.055, 16.426], [1.58, 6.619, 19.862], [10.09, 0.968, 18.162], [10.24, 7.866, 21.858], [6.74, 7.865, 21.854], [6.842, 7.728, 19.676], [10.241, 6.614, 23.443], [4.991, 5.462, 23.86], [3.928, 6.414, 18.531], [10.242, 2.617, 21.857], [5.072, 3.942, 20.156], [3.242, 6.608, 23.434], [3.241, 7.861, 21.85], [10.242, 1.36, 23.439], [6.742, -0.108, 22.047], [6.742, 1.358, 23.442], [3.209, 2.511, 19.735], [8.347, 1.184, 19.959], [8.492, 0.21, 23.865], [1.491, 9.275, 22.336], [3.241, 1.358, 23.443], [10.428, 7.582, 19.789], [4.894, 1.336, 19.848], [8.49, 7.905, 23.81], [3.166, 7.853, 19.677], [4.99, 7.903, 23.808], [8.493, 2.652, 23.812], [4.99, 4.02, 22.34], [6.742, 5.14, 22.049], [8.491, 4.027, 22.342], [4.592, 0.475, 15.283], [8.453, 9.04, 20.25], [8.44, 3.769, 20.142], [1.493, 7.904, 23.809], [4.992, 9.274, 22.336], [1.48, 9.148, 20.147], [8.506, -0.336, 18.555], [1.493, 5.462, 23.866], [10.167, 8.934, 18.265], [6.736, 2.613, 21.862], [8.686, 6.539, 19.856], [5.138, 5.592, 16.003], [10.269, 6.265, 17.892], [7.232, 2.247, 17.219], [6.792, 3.313, 17.912], [8.225, 9.093, 15.483], [0.336, 6.198, 16.754], [8.616, 9.997, 16.11], [7.928, 2.35, 16.187], [7.852, 8.211, 14.841], [3.592, 3.374, 18.003], [0.661, 5.133, 16.177], [5.173, 6.757, 15.968]]}, "run_times": ["melt and quench of 2 cells with the learned potential PET-MAD, 64 runs (156 atoms): 2,138 to 4,787 s each on 4 vCPUs (AMD EPYC, Intel Xeon).", "r²SCAN relaxation, 121 runs (156 atoms): 128 to 679 s each on 16 vCPUs (AMD EPYC, Intel Xeon).", "HSE06 single point, 3 runs (156 atoms): 426 to 552 s each on 16 vCPUs (AMD EPYC)."]}